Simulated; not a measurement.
{"series": "surface segregation, as the strain changes (dopant: P; its sublattice: anion sites; crystal: GaAs; face: (110); cover: none)", "what_changes": "the strain", "about": "These values are gathered from the members' own records, and the series may have further members that aren't given here. A pair of members is compared in the methods that have both. The methods disagree on it if two put it in opposite orders, each by more than any stated margin, and it's otherwise too close to tell if one is within that margin. Signs are counted likewise. A percentage is null where the mean size is within the margin. Agreement between methods doesn't show that they're right.", "quantities": [{"quantity": "the segregation energy from a deep layer to the lowest site in the outermost layer of the atoms that it replaces, with any cover left in place, in eV", "methods_and_checks": ["Plane-wave PAW DFT on slabs in the DFT code, with no zero-point terms. The structures were relaxed with r²SCAN+rVV10, and any other method is a single point on those. This sort of step missed our check against measurements. Against 6 measured segregation enthalpies on Si(001) and Ge(001), r²SCAN+rVV10 was off by 0.29 eV on average (53% of their mean size), and too low in 4. On the same structures the error was 0.30 eV (53%) in HSE06-D3(BJ), 0.26 eV (47%) in rev-vdW-DF2, 0.28 eV (51%) in RPBE. Of 9 differences over 0.3 eV between those cases, r²SCAN+rVV10 had the right sign in 8, and was off by 0.39 eV (72%) on average. The references are all one laboratory's, from growth that may not have reached equilibrium, and no compound was checked. RPBE has no dispersion term, so can put a state that dispersion binds, as it does a large adsorbed molecule, far too high. The methods' agreement is therefore also counted without it. "], "members": [{"member": "strained by −3.0% in its plane", "r²SCAN+rVV10": 0.25, "HSE06-D3(BJ)": 0.23, "rev-vdW-DF2": 0.29, "RPBE": 0.28, "ωB97M-V": 0.23}, {"member": "none", "r²SCAN+rVV10": 0.2, "HSE06-D3(BJ)": 0.17, "rev-vdW-DF2": 0.24, "RPBE": 0.23, "ωB97M-V": 0.18}, {"member": "strained by +3.0% in its plane", "r²SCAN+rVV10": 0.14, "HSE06-D3(BJ)": 0.12, "rev-vdW-DF2": 0.18, "RPBE": 0.18, "ωB97M-V": 0.13}], "agreement": {"margin": 0.03, "all methods but RPBE": {"on_each_member's_sign": {"agree": 3, "disagree": 0}, "on_each_pair's_order": {"agree": 3, "disagree": 0}}, "all methods": {"on_each_member's_sign": {"agree": 3, "disagree": 0}, "on_each_pair's_order": {"agree": 3, "disagree": 0}}, "HSE06-D3(BJ) against r²SCAN+rVV10": {"on_each_member's_sign": {"agree": 3, "disagree": 0}, "on_each_pair's_order": {"agree": 3, "disagree": 0}, "mean_difference": -0.0233, "mean_absolute_difference_as_percent_of_the_mean_size": 11.9, "mean_absolute_difference_in_changes_between_members_as_percent_of_their_mean_size": 9.1}, "rev-vdW-DF2 against r²SCAN+rVV10": {"on_each_member's_sign": {"agree": 3, "disagree": 0}, "on_each_pair's_order": {"agree": 3, "disagree": 0}, "mean_difference": 0.04, "mean_absolute_difference_as_percent_of_the_mean_size": 20.3, "mean_absolute_difference_in_changes_between_members_as_percent_of_their_mean_size": 0.0}, "ωB97M-V against r²SCAN+rVV10": {"on_each_member's_sign": {"agree": 3, "disagree": 0}, "on_each_pair's_order": {"agree": 3, "disagree": 0}, "mean_difference": -0.0167, "mean_absolute_difference_as_percent_of_the_mean_size": 8.5, "mean_absolute_difference_in_changes_between_members_as_percent_of_their_mean_size": 9.1}, "RPBE against r²SCAN+rVV10": {"on_each_member's_sign": {"agree": 3, "disagree": 0}, "on_each_pair's_order": {"agree": 3, "disagree": 0}, "mean_difference": 0.0333, "mean_absolute_difference_as_percent_of_the_mean_size": 16.9, "mean_absolute_difference_in_changes_between_members_as_percent_of_their_mean_size": 9.1}}}, {"quantity": "the segregation energy from a deep layer to the lowest site in the second outermost layer of the atoms that it replaces, with any cover left in place, in eV", "methods_and_checks": ["Plane-wave PAW DFT on slabs in the DFT code, with no zero-point terms. The structures were relaxed with r²SCAN+rVV10, and any other method is a single point on those. This sort of step missed our check against measurements. Against 6 measured segregation enthalpies on Si(001) and Ge(001), r²SCAN+rVV10 was off by 0.29 eV on average (53% of their mean size), and too low in 4. On the same structures the error was 0.30 eV (53%) in HSE06-D3(BJ), 0.26 eV (47%) in rev-vdW-DF2, 0.28 eV (51%) in RPBE. Of 9 differences over 0.3 eV between those cases, r²SCAN+rVV10 had the right sign in 8, and was off by 0.39 eV (72%) on average. The references are all one laboratory's, from growth that may not have reached equilibrium, and no compound was checked. RPBE has no dispersion term, so can put a state that dispersion binds, as it does a large adsorbed molecule, far too high. The methods' agreement is therefore also counted without it. "], "members": [{"member": "strained by −3.0% in its plane", "r²SCAN+rVV10": 0.01, "HSE06-D3(BJ)": 0.0, "rev-vdW-DF2": 0.02, "RPBE": 0.01, "ωB97M-V": 0.01}, {"member": "none", "r²SCAN+rVV10": 0.0, "HSE06-D3(BJ)": -0.01, "rev-vdW-DF2": 0.01, "RPBE": 0.01, "ωB97M-V": -0.01}, {"member": "strained by +3.0% in its plane", "r²SCAN+rVV10": -0.01, "HSE06-D3(BJ)": -0.03, "rev-vdW-DF2": 0.0, "RPBE": -0.01, "ωB97M-V": -0.02}], "agreement": {"margin": 0.03, "all methods but RPBE": {"on_each_member's_sign": {"agree": 0, "disagree": 0, "too_close_to_tell": 3}, "on_each_pair's_order": {"agree": 0, "disagree": 0, "too_close_to_tell": 3}}, "all methods": {"on_each_member's_sign": {"agree": 0, "disagree": 0, "too_close_to_tell": 3}, "on_each_pair's_order": {"agree": 0, "disagree": 0, "too_close_to_tell": 3}}, "HSE06-D3(BJ) against r²SCAN+rVV10": {"on_each_member's_sign": {"agree": 0, "disagree": 0, "too_close_to_tell": 3}, "on_each_pair's_order": {"agree": 0, "disagree": 0, "too_close_to_tell": 3}, "mean_difference": -0.0133, "mean_absolute_difference_as_percent_of_the_mean_size": null, "mean_absolute_difference_in_changes_between_members_as_percent_of_their_mean_size": null}, "rev-vdW-DF2 against r²SCAN+rVV10": {"on_each_member's_sign": {"agree": 0, "disagree": 0, "too_close_to_tell": 3}, "on_each_pair's_order": {"agree": 0, "disagree": 0, "too_close_to_tell": 3}, "mean_difference": 0.01, "mean_absolute_difference_as_percent_of_the_mean_size": null, "mean_absolute_difference_in_changes_between_members_as_percent_of_their_mean_size": null}, "ωB97M-V against r²SCAN+rVV10": {"on_each_member's_sign": {"agree": 0, "disagree": 0, "too_close_to_tell": 3}, "on_each_pair's_order": {"agree": 0, "disagree": 0, "too_close_to_tell": 3}, "mean_difference": -0.00667, "mean_absolute_difference_as_percent_of_the_mean_size": null, "mean_absolute_difference_in_changes_between_members_as_percent_of_their_mean_size": null}, "RPBE against r²SCAN+rVV10": {"on_each_member's_sign": {"agree": 0, "disagree": 0, "too_close_to_tell": 3}, "on_each_pair's_order": {"agree": 0, "disagree": 0, "too_close_to_tell": 3}, "mean_difference": 0.00333, "mean_absolute_difference_as_percent_of_the_mean_size": null, "mean_absolute_difference_in_changes_between_members_as_percent_of_their_mean_size": null}}}]}